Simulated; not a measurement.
{"formula": "Ti3Ga2Sn", "space_group": "Cmmm", "property": "magnetic moments under pressure", "method": {"name": "r²SCAN, from cells of slightly less and more volume with the shape and atoms relaxed, at 0 K", "program": "dft", "known_error": "In our tests of r²SCAN on three strongly magnetic metals, the net moment's fall with pressure was within 12% of the measured one in two of them, but three times too small in YFe₂, and in 29 crystals whose d ln m/d ln V was 1 or more, another meta-GGA found no magnetic order in half, and typically differed by a factor of two in the rest."}, "notes": ["The values leave out spin–orbit coupling."], "caution": "The crystal's structure or ground state is in some doubt; see the notes after the results.", "structure": {"cell": {"a": 4.05, "b": 12.119, "c": 4.086}, "sites": [["Ti", "2a", 0, 0, 0], ["Ti", "4i", 0, 0.3297, 0], ["Ga", "4j", 0, 0.173, 0.5], ["Sn", "2c", 0.5, 0, 0.5]], "relaxed_in": "r²SCAN", "starting_structure": "a calculated one from the Alexandria database"}, "values": {"log_moment_slope_with_log_volume": 11.6, "hydrostatic_bulk_modulus_GPa": 111}, "ground_state": {"method": "r²SCAN", "program": "dft", "energy_above_hull_meV_per_atom": 80, "magnetic_order": "antiferromagnetic", "kind_of_order_is_decided_in_this_method": false}, "notes_on_the_results": {"notes": ["With 2% less and more volume (steps of 0.02 in ln V), and the shape and atoms relaxed, in the same magnetic order, the pressure changes by +2.34 and −2.11 GPa, which is a bulk modulus of 111 GPa. Each 1% of volume changes a by 0.37%, b by 0.31% and c by 0.32%.", "The integral of the spin density's size, which is 0.22 μB per atom, changes by −25.17% when squeezed and by +21.18% when stretched, so d ln m/d ln V is 11.59.", "The remaining notes are on the crystal's structure and ground state.", "The magnetic order is undecided, since the lowest states are too close to rank with confidence. Only some starts reach its moments, and DFT often gives such a metal moments that the real one lacks, so this one's may not be real."]}, "run_times": {"this_property": ["r²SCAN relaxation in a fixed cell, 7 runs (12 atoms, 432 k-points, spin-polarised): from 19 s (2 steps) to 39 s (3 steps) on 16 vCPUs (Intel Xeon), summing to 3.4 min."]}}